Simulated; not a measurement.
{"formula": "Y3Rh2PdSn3", "space_group": "P-62m", "property": "orbital make-up of the electronic states", "method": {"name": "r²SCAN, with Löwdin's projections of the states", "program": "our DFT code", "known_error": "In our tests on 61 crystals, our DFT code and VASP agreed within 0.05 eV on a centre and 1 point on a share nine times in ten, but another choice of orbitals often changes a share by 10 to 60% of itself, and typically moves a centre by 0.1 eV, or by 0.3 for an early metal's d and 0.7 for a metal's p."}, "notes": ["Our DFT code projects the states on free atoms' orbitals, made orthogonal by Löwdin's method, and our own script averages over energy, so counts and shares are approximate.", "A shell's centre is the mean energy of the middle 80% of its filled states, over all its element's atoms, and its marks are the means around their 10% and 90% points. Its count includes its share of the bonds, so a formally empty shell has one too.", "Energies are from the Fermi level, and states are counted down to −12 eV, or −17 for Y 4d, Sn 5s and Sn 5p. A shell may have gaps between its marks, so its centre is a mean and needn't be a level. Weight in a distant band can pull a mark far out, and the centre too.", "Densities of states are of both spins, and are converged to about 5%, except beside narrow peaks and in dips. Those at the Fermi level are averaged over about 0.1 eV, so beside a steep edge they take in its tail.", "The rest of the states lies in shells that aren't named, such as most elements' outer s, or in no orbital, as between the atoms. Most metals' empty p shells aren't projected on, so their neighbours' counts and shares take in part of that weight.", "The d shell of Y is wide enough to take in part of the neighbours' states, so its weight in the filled states and at the Fermi level can be too high.", "These states are calculated without spin–orbit coupling, which would split Sn 5p."], "values": {"filled_shells": {"Y 4d": {"electrons_per_atom": 2.1, "centre_eV": -2.37, "lower_mark_eV": -6.2, "upper_mark_eV": -0.4}, "Rh 4d": {"electrons_per_atom": 8.5, "centre_eV": -2.21, "lower_mark_eV": -3.3, "upper_mark_eV": -1.0}, "Pd 4d": {"electrons_per_atom": 9.3, "centre_eV": -3.76, "lower_mark_eV": -4.9, "upper_mark_eV": -2.4}, "Sn 5s": {"electrons_per_atom": 1.3, "centre_eV": -7.85, "lower_mark_eV": -9.3, "upper_mark_eV": -3.7}, "Sn 5p": {"electrons_per_atom": 2.8, "centre_eV": -2.83, "lower_mark_eV": -5.1, "upper_mark_eV": -0.5}}, "states_at_the_fermi_level_per_eV_per_atom": 0.39, "mean_states_per_eV_per_atom_in_ranges_from_the_fermi_level": {"−1.5 to 0 eV": 0.65, "−0.3 to 0 eV": 0.43, "0 to 0.3 eV": 0.36, "0 to 1.5 eV": 0.39}, "shares_at_the_fermi_level_percent": {"Y 4d": 35, "Sn 5p": 28, "Rh 4d": 23, "Pd 4d": 3, "Sn 5s": 1, "the rest": 10}, "states_at_the_fermi_level_per_eV_per_atom_of_its_element": {"Y 4d": 0.41, "Rh 4d": 0.4, "Pd 4d": 0.096, "Sn 5s": 0.016, "Sn 5p": 0.32}}, "structure": {"cell": {"a": 7.597, "c": 3.81}, "sites": [["Y", "3f", 0.405, 0, 0], ["Rh", "2d", "1/3", "2/3", 0.5], ["Pd", "1a", 0, 0, 0], ["Sn", "3g", 0.7328, 0, 0.5]], "relaxed_in": "r²SCAN", "starting_structure": "a calculated one from the Open Quantum Materials Database"}, "ground_state": {"method": "r²SCAN", "program": "our DFT code", "energy_above_hull_meV_per_atom": 22, "magnetic_order": "none"}, "notes_on_the_results": {"notes": ["Within 1.5 eV of the Fermi level the density of states, per eV and atom and averaged over about 0.1 eV, is highest (0.79) at −1.40 eV. Within 1.5 eV of the Fermi level it is lowest (0.27) at +0.80 eV."]}, "run_times": {"this_property": ["Our DFT code, r²SCAN single point with density of states (9 atoms, 324 k-points, 1,700-point k-mesh for the density of states): 20 s on 16 vCPUs (AMD EPYC)."]}}